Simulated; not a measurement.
{"formula": "Ba2RhIr", "space_group": "R3m", "property": "magnetic ground state among collinear orders", "method": {"name": "r²SCAN+rVV10", "program": "dft", "known_error": "On metals with no moment on V to Ni or in an f shell in our tests, it told rightly whether a magnet has a net moment or is an antiferromagnet in 4 of 7, gave moments to 7 of 18 that have no magnetic order, and made weak magnets' moments several times too large. Its competing phases and elements may have used any of our builds. Put on one zero, their energies agreed within 0.13 meV per atom in nine of ten, but about one magnetic run in fifty ended in another state."}, "notes": ["The moments are spins alone, and a site's is that within a sphere whose radius is about 0.4 of its atom's shortest bond.", "The values with spin–orbit coupling rest on a further run, with no atom moved and the spins started along c. All the others leave it out.", "The magnetic orders were compared without spin–orbit coupling, which is strong on Rh, and can change which is lowest.", "r²SCAN+rVV10 can give a metal moments that are too large, or that the real one lacks, and can choose the wrong order."], "caution": "Some of these results are doubtful; see the notes after them.", "values": {"magnetic_order": "ferromagnetic", "kind_of_order_is_decided_in_this_method": true, "net_moment_μB_per_formula_unit": 1.58, "magnetisation_T": 0.13, "site_moments_μB": {"Rh": 0.54, "Ir": 0.49}, "spin_polarisation_at_fermi_level_percent": -44, "with_spin_orbit": {"sizes_of_spin_moments_μB": {"Rh": 0.52, "Ir": 0.46}, "net_spin_moment_μB_per_formula_unit": 1.53}, "without_it_on_the_same_k_points": {"sizes_of_spin_moments_μB": {"Rh": 0.54, "Ir": 0.49}, "net_spin_moment_μB_per_formula_unit": 1.59}, "list_of_orders": [{"order": "parallel spins", "energy_meV_per_magnetic_atom": 0}, {"order": "spins opposed in none of the Ir–Rh pairs at 2.53 Å and all at 8.53 Å", "energy_meV_per_magnetic_atom": 12.7}, {"order": "spins opposed in 2/3 of the Ir–Rh pairs at 2.53 Å and none at 8.53 Å (0.2 μB on Rh and 0.1 μB on Ir)", "energy_meV_per_magnetic_atom": 30}, {"order": "spins opposed in 2/3 of the Ir–Rh pairs at 2.53 Å and all at 8.53 Å (0.2 μB on Rh and 0.1 μB on Ir)", "energy_meV_per_magnetic_atom": 30}]}, "structure": {"cell": {"a": 4.38, "c": 25.591}, "sites": [["Ba", "3a", 0, 0, 0], ["Ba", "3a", 0, 0, 0.1635], ["Rh", "3a", 0, 0, 0.4149], ["Ir", "3a", 0, 0, 0.7485]], "relaxed_in": "r²SCAN+rVV10", "starting_structure": "a calculated one from the Alexandria database"}, "ground_state": {"method": "r²SCAN+rVV10", "program": "dft", "energy_above_hull_meV_per_atom": 37}, "notes_on_the_results": {"notes": ["By their coarse meshes of k-points, the list's energies can be several meV off.", "The polarisation is averaged over about 0.1 eV, and is negative since it favours the minority spin.", "This is the lowest state found from 11 collinear starts. The list's distances and energies, per Rh or Ir atom, are from rougher runs with fewer k-points, on the structure relaxed from parallel spins. With the two compared states relaxed and with the full k-points, the best other state lies 11.0 meV per Rh or Ir atom higher. The list leaves out further states, from +34 up."]}}